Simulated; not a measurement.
{"material": "amorphous SrTiO₃ on AlGaAs₂", "family": "amorphous insulators on silicon, germanium and other cubic channels", "design": {"channel": "AlGaAs2", "host": "Sr", "guest": "Ti", "share": 0.5, "nitrogen": 0}, "what": "one cell of amorphous SrTiO₃", "formula": "Sr21Ti21O63", "method": "Quenched from the melt with the learned potential PET-MAD, which also gave the vibrations, and relaxed with its cell in r²SCAN (our DFT code). The gap with vibrations is from one snapshot, so its difference from the gap at rest is noisy. A gap is at Γ. It passes over one filled level for every 20 anions, and up to as many empty ones that are spread over fewer than ten atoms. The optical permittivity is from r²SCAN in VASP.", "check_against_measurements": {"summary": "This method failed its check, against internal photoemission from one group on 12 channels and photoemission from seven groups on silicon. Between channels, a change in the insulator's conduction edge over the channel's valence edge was 0.68 eV off (root mean square), where 0.5 was allowed and predicting no change gives 0.70. A change of insulator was 0.69 eV off for electrons, against 0.64, and 0.87 for holes, against 0.92. Without silica, both were about twice as far off as predicting no change. Against internal photoemission, the conduction edges of insulators other than silica lay 0.5 eV too low on silicon, on average, and 0.5 eV too high on germanium. Barriers for holes were 0.7 eV too high on average, and Al₂O₃'s and HfO₂'s on silicon 0.9 to 2.3 eV too high. Nine of the alloy channels weren't compared, SiGe among them. The channel's gap, which the barrier for electrons subtracts, is unchecked, as are the density, the permittivity and the bonds.", "properties": {}}, "caveats": ["By our own rule, a cell is partly crystallised if its cations' strongest Bragg peak is over half a perfect crystal's. Glassy ones have 0.15 to 0.4 of it, and some lie between.", "The hybrid's gaps of these glasses can miss those of real films by about 2 eV either way. Silica's is 9.9 eV against a measured 8.9 (Afanas'ev and Stesmans, 2000)."], "quench_ps": 13.8, "partly_crystallised": false, "density_g_cm3": 3.766, "optical_permittivity_zz": 3.413, "gap_ev": {"r2scan": 3.675, "hse06": 4.899, "dielectric_dependent_pbe0": 6.089, "dielectric_dependent_pbe0_with_vibrations": 5.551}, "cations": {"Sr": {"anions_around": 6.524, "median_bond_angstrom": 2.565}, "Ti": {"anions_around": 4.905, "median_bond_angstrom": 1.894}}, "largest_force_left_ev_angstrom": 0.044, "structure_from_learned_potential": {"lattice_angstrom": [[11.908, 0.0, 0.0], [0.0, 11.908, 0.0], [0.0, 0.0, 11.908]], "sites_fractional": [["O", 0.8799, 0.1399, 0.0166], ["Sr", 0.1645, 0.0893, 0.7087], ["Sr", 0.2434, 0.9653, 0.0067], ["Ti", 0.3163, 0.8785, 0.5246], ["Sr", 0.9394, 0.0859, 0.2079], ["O", 0.9772, 0.7712, 0.717], ["O", 0.2482, 0.2858, 0.7689], ["Sr", 0.8227, 0.1805, 0.6969], ["O", 0.6932, 0.0488, 0.8], ["O", 0.0226, 0.3251, 0.0232], ["Sr", 0.1238, 0.5134, 0.0035], ["O", 0.7808, 0.3863, 0.6686], ["O", 0.8006, 0.8442, 0.9054], ["Sr", 0.5526, 0.3969, 0.6694], ["O", 0.4573, 0.3051, 0.9681], ["O", 0.4345, 0.8448, 0.1544], ["O", 0.2604, 0.0142, 0.5383], ["O", 0.832, 0.6912, 0.116], ["O", 0.2929, 0.451, 0.3233], ["Sr", 0.0967, 0.704, 0.5412], ["O", 0.9838, 0.921, 0.302], ["O", 0.7378, 0.1143, 0.2721], ["Sr", 0.4556, 0.2983, 0.3579], ["O", 0.0144, 0.55, 0.1896], ["O", 0.2273, 0.8099, 0.4215], ["O", 0.2589, 0.7988, 0.6492], ["O", 0.6171, 0.0181, 0.0144], ["Ti", 0.6736, 0.1591, 0.4583], ["O", 0.2686, 0.7923, 0.9025], ["O", 0.4492, 0.401, 0.1752], ["O", 0.5459, 0.8682, 0.8382], ["Ti", 0.7974, 0.4439, 0.804], ["Ti", 0.837, 0.6826, 0.6021], ["Ti", 0.5505, 0.9457, 0.4443], ["O", 0.4922, 0.2333, 0.7653], ["O", 0.9363, 0.0071, 0.7793], ["O", 0.3416, 0.0703, 0.8062], ["O", 0.5341, 0.0994, 0.3971], ["Ti", 0.9864, 0.6128, 0.7984], ["O", 0.4145, 0.1768, 0.1936], ["Sr", 0.5121, 0.0463, 0.6926], ["Ti", 0.3338, 0.5403, 0.4395], ["O", 0.5161, 0.6076, 0.1596], ["O", 0.9472, 0.5748, 0.6265], ["O", 0.6514, 0.4486, 0.8411], ["O", 0.2176, 0.859, 0.1948], ["Ti", 0.8739, 0.866, 0.7647], ["Sr", 0.8037, 0.4477, 0.4727], ["O", 0.296, 0.5939, 0.0911], ["Ti", 0.1481, 0.2192, 0.0341], ["Ti", 0.7998, 0.6886, 0.9565], ["Sr", 0.6317, 0.2083, 0.9224], ["O", 0.6563, 0.6674, 0.9629], ["O", 0.2202, 0.5425, 0.535], ["Ti", 0.9833, 0.2297, 0.4808], ["Ti", 0.8717, 0.3093, 0.0279], ["O", 0.9766, 0.6657, 0.9424], ["Sr", 0.095, 0.3725, 0.2743], ["O", 0.2935, 0.1742, 0.994], ["O", 0.0154, 0.9385, 0.0234], ["Ti", 0.8647, 0.5483, 0.1658], ["Ti", 0.9692, 0.0455, 0.9349], ["O", 0.4576, 0.4713, 0.4914], ["O", 0.0661, 0.1755, 0.3691], ["O", 0.38, 0.6567, 0.3296], ["Ti", 0.6613, 0.9388, 0.8986], ["Sr", 0.1713, 0.0058, 0.3382], ["O", 0.8368, 0.1726, 0.4816], ["O", 0.4015, 0.919, 0.3665], ["Sr", 0.4511, 0.7244, 0.9883], ["O", 0.1301, 0.1273, 0.1452], ["O", 0.6255, 0.2269, 0.5773], ["Sr", 0.5435, 0.0177, 0.1974], ["Sr", 0.0256, 0.7827, 0.1615], ["Ti", 0.7417, 0.2613, 0.2381], ["Sr", 0.8286, 0.915, 0.4239], ["Sr", 0.6185, 0.6579, 0.3274], ["Sr", 0.5755, 0.7251, 0.6976], ["O", 0.9941, 0.378, 0.4587], ["O", 0.9735, 0.4638, 0.8219], ["O", 0.0269, 0.2124, 0.625], ["Ti", 0.3596, 0.2177, 0.843], ["Sr", 0.1094, 0.4117, 0.6625], ["O", 0.8268, 0.4694, 0.0344], ["O", 0.8134, 0.619, 0.8043], ["Ti", 0.2716, 0.7098, 0.7789], ["O", 0.8963, 0.7366, 0.478], ["O", 0.6655, 0.3071, 0.3655], ["O", 0.2257, 0.345, 0.1021], ["O", 0.4072, 0.6456, 0.7839], ["Sr", 0.6032, 0.4679, 0.0386], ["O", 0.0971, 0.1211, 0.9086], ["O", 0.8874, 0.2996, 0.207], ["O", 0.7707, 0.8286, 0.6619], ["O", 0.4792, 0.8736, 0.5667], ["Ti", 0.3832, 0.5442, 0.1983], ["O", 0.82, 0.2998, 0.8799], ["O", 0.7705, 0.525, 0.2809], ["Ti", 0.3756, 0.2829, 0.0953], ["Ti", 0.3414, 0.8107, 0.2665], ["O", 0.1477, 0.6073, 0.7792], ["O", 0.672, 0.0098, 0.5249], ["O", 0.7053, 0.618, 0.557], ["O", 0.6972, 0.2888, 0.0962], ["O", 0.6337, 0.8626, 0.352]]}, "structure_after_r2scan": {"lattice_angstrom": [[11.67, 0.092, 0.043], [0.092, 12.049, 0.034], [0.043, 0.034, 12.084]], "sites_fractional": [["O", 0.8746, 0.1485, 0.9975], ["Sr", 0.1795, 0.1103, 0.6973], ["Sr", 0.2396, 0.9757, 0.9891], ["Ti", 0.3156, 0.8795, 0.524], ["Sr", 0.9413, 0.0783, 0.1824], ["O", 0.9487, 0.784, 0.7351], ["O", 0.3135, 0.2746, 0.7482], ["Sr", 0.8135, 0.1922, 0.6955], ["O", 0.7141, 0.9924, 0.8315], ["O", 0.019, 0.3296, 0.0057], ["Sr", 0.1207, 0.5137, 0.9973], ["O", 0.8213, 0.3926, 0.6687], ["O", 0.8236, 0.8392, 0.9215], ["Sr", 0.4986, 0.3709, 0.6844], ["O", 0.4779, 0.2826, 0.9658], ["O", 0.4686, 0.8165, 0.1861], ["O", 0.24, 0.0065, 0.5341], ["O", 0.8428, 0.6925, 0.132], ["O", 0.2905, 0.4413, 0.3167], ["Sr", 0.0954, 0.7176, 0.5413], ["O", 0.9929, 0.9226, 0.2855], ["O", 0.7442, 0.1101, 0.2602], ["Sr", 0.4505, 0.2999, 0.3489], ["O", 0.0227, 0.5383, 0.1875], ["O", 0.237, 0.8031, 0.4177], ["O", 0.2632, 0.7947, 0.6469], ["O", 0.6094, 0.9825, 0.0354], ["Ti", 0.6688, 0.1707, 0.4658], ["O", 0.259, 0.7977, 0.9025], ["O", 0.4448, 0.3926, 0.1632], ["O", 0.5377, 0.8418, 0.8554], ["Ti", 0.7951, 0.4526, 0.7989], ["Ti", 0.8323, 0.7101, 0.6086], ["Ti", 0.551, 0.9571, 0.4521], ["O", 0.5372, 0.1847, 0.7811], ["O", 0.9336, 0.0204, 0.7707], ["O", 0.3479, 0.0504, 0.8111], ["O", 0.5318, 0.1107, 0.4026], ["Ti", 0.9835, 0.6305, 0.7977], ["O", 0.4074, 0.173, 0.1907], ["Sr", 0.536, 0.9914, 0.7203], ["Ti", 0.3215, 0.5313, 0.4328], ["O", 0.5139, 0.5901, 0.1369], ["O", 0.9488, 0.6014, 0.6379], ["O", 0.6366, 0.4756, 0.8061], ["O", 0.2405, 0.8607, 0.1869], ["Ti", 0.8412, 0.892, 0.7741], ["Sr", 0.7659, 0.4555, 0.4764], ["O", 0.2862, 0.5928, 0.0935], ["Ti", 0.1486, 0.2262, 0.0232], ["Ti", 0.8178, 0.6924, 0.9707], ["Sr", 0.6565, 0.1587, 0.9466], ["O", 0.6617, 0.7289, 0.0039], ["O", 0.195, 0.5422, 0.515], ["Ti", 0.9765, 0.2295, 0.475], ["Ti", 0.8667, 0.3196, 0.0269], ["O", 0.981, 0.6726, 0.9525], ["Sr", 0.0956, 0.3639, 0.2701], ["O", 0.2968, 0.1744, 0.9835], ["O", 0.0214, 0.9535, 0.0145], ["Ti", 0.8699, 0.5465, 0.1742], ["Ti", 0.9714, 0.0553, 0.9196], ["O", 0.4327, 0.4517, 0.4992], ["O", 0.0689, 0.177, 0.3689], ["O", 0.3746, 0.6426, 0.3214], ["Ti", 0.6551, 0.8824, 0.9381], ["Sr", 0.1771, 0.008, 0.3304], ["O", 0.8347, 0.1585, 0.4816], ["O", 0.4008, 0.9269, 0.368], ["Sr", 0.4305, 0.7244, 0.0018], ["O", 0.1295, 0.1393, 0.1361], ["O", 0.6371, 0.2598, 0.5739], ["Sr", 0.5358, 0.0143, 0.2126], ["Sr", 0.0426, 0.7856, 0.1483], ["Ti", 0.7454, 0.2557, 0.2344], ["Sr", 0.8356, 0.9416, 0.4148], ["Sr", 0.6455, 0.7091, 0.2318], ["Sr", 0.5941, 0.673, 0.74], ["O", 0.967, 0.3753, 0.4477], ["O", 0.9678, 0.4807, 0.8231], ["O", 0.0254, 0.2234, 0.6173], ["Ti", 0.3921, 0.1908, 0.8439], ["Sr", 0.058, 0.4285, 0.6371], ["O", 0.8205, 0.476, 0.0433], ["O", 0.8013, 0.6231, 0.832], ["Ti", 0.27, 0.7152, 0.782], ["O", 0.8958, 0.7702, 0.4905], ["O", 0.6661, 0.3031, 0.3583], ["O", 0.2278, 0.346, 0.0866], ["O", 0.3975, 0.6363, 0.8042], ["Sr", 0.5962, 0.4469, 0.0156], ["O", 0.0998, 0.1329, 0.8947], ["O", 0.8929, 0.2947, 0.1931], ["O", 0.7407, 0.8299, 0.6784], ["O", 0.4747, 0.882, 0.5651], ["Ti", 0.3807, 0.5378, 0.1925], ["O", 0.795, 0.3191, 0.8843], ["O", 0.7731, 0.5351, 0.2869], ["Ti", 0.3794, 0.2746, 0.0867], ["Ti", 0.3486, 0.805, 0.2792], ["O", 0.1428, 0.6202, 0.7805], ["O", 0.665, 0.0247, 0.5391], ["O", 0.7132, 0.6243, 0.5769], ["O", 0.6958, 0.2856, 0.0964], ["O", 0.6415, 0.8841, 0.3567]]}, "run_times": ["r²SCAN and HSE06 on the channel's crystal in our DFT code (8 atoms): 41 s on 16 vCPUs (AMD EPYC).", "melt, quench and vibrations of the glass with PET-MAD, 6 runs (105 atoms): 3,037 to 3,179 s each on 4 vCPUs (AMD EPYC).", "r²SCAN relaxation of the glass in our DFT code, 6 runs (105 atoms): 158 to 1,038 s each on 16 vCPUs (AMD EPYC, Intel Xeon).", "levels of the glass in our DFT code, once with HSE06 and twice with dielectric-dependent PBE0, 6 runs (105 atoms): 430 to 1,844 s each on 16 vCPUs (AMD EPYC, Intel Xeon).", "melt and quench of the insulator on the channel with PET-MAD, 10 runs (230 atoms): 1,065 to 1,480 s each on 16 vCPUs (AMD EPYC).", "r²SCAN relaxation of the stack in our DFT code, 10 runs (230 atoms): 294 to 500 s each on 16 vCPUs (AMD EPYC, Intel Xeon)."]}